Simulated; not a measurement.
{"formula": "ScZrNiCu", "space_group": "Amm2", "property": "electric field gradients and quadrupole couplings", "method": {"name": "r²SCAN", "program": "our DFT code", "known_error": "In our tests on 74 crystals, 83 quadrupole couplings of various elements lay typically 10% from the measured ones, and within 25% four times in five, though small ones can be far off."}, "notes": ["The gradients are for atoms at rest. Vzz is the tensor's principal value of largest size. A coupling is the size of eQVzz/h, for the isotope's tabulated quadrupole moment Q (Stone, IAEA, INDC(NDS)-0833, 2021).", "The gradient at Ni is less sure than the known error says. In our repeats of gradients over 0.3 × 10²¹ V/m² that passed our other checks, our DFT code's and VASP's sizes differed by over a quarter at 17 of 48 sites of Ni and 12 of 44 of Ir, against 4% of all others."], "caution": "Some of these results are doubtful; see the notes after them.", "structure": {"cell": {"a": 4.103, "b": 3.264, "c": 10.103}, "sites": [["Sc", "2a", 0, 0, 0], ["Zr", "2b", 0.5, 0, 0.2798], ["Ni", "2a", 0, 0, 0.7225], ["Cu", "2b", 0.5, 0, 0.5622]], "relaxed_in": "r²SCAN", "starting_structure": "a calculated one from the Alexandria database"}, "values": {"sites": {"Sc": {"Vzz_1e21_V_per_m2": -1.81, "asymmetry": 0.73, "isotope": "45Sc", "quadrupole_coupling_size_MHz": 9.64, "highest_NQR_line_MHz": 1.95}, "Zr": {"Vzz_1e21_V_per_m2": 1.48, "asymmetry": 0.91, "isotope": "91Zr", "quadrupole_coupling_size_MHz": 6.29, "highest_NQR_line_MHz": 1.69}, "Ni": {"Vzz_1e21_V_per_m2": 4.07, "asymmetry": 0.59, "isotope": "61Ni", "quadrupole_coupling_size_MHz": 15.9, "highest_NQR_line_MHz": 8.42}, "Cu": {"Vzz_1e21_V_per_m2": 6.06, "asymmetry": 0.28, "Vzz_axis": "along b", "isotope": "63Cu", "quadrupole_coupling_size_MHz": 32.2, "highest_NQR_line_MHz": 16.3}}}, "ground_state": {"method": "r²SCAN", "program": "our DFT code", "energy_above_hull_meV_per_atom": 39, "magnetic_order": "none"}, "notes_on_the_results": {"notes": ["By Löwdin's projections, Cu's d orbitals hold 9.65 electrons, and dxy + dx²−y² − (dxz + dyz)/2 − dz² is −0.02, with z along the axis of Vzz. These counts move charge from anions to cations, so they compare only between sites with like neighbours, and to about 0.03 electron. A positive imbalance makes Vzz more positive, but uneven p orbitals, which aren't counted, often outweigh it.", "At Sc, Zr and Ni, a coarser mesh of k-points may change the gradient by up to a quarter, or by 0.04 × 10²¹ V/m² where it is small.", "Where the asymmetry is near 1, Vzz's sign and axis say little."]}, "run_times": {"this_property": ["Our DFT code, r²SCAN single point with electric field gradients, 2 runs (4 atoms): 27 s (5,832 k-points) and 51 s (14,592 k-points) on 16 vCPUs (AMD EPYC).", "Our DFT code, r²SCAN single point (4 atoms, 3,072 k-points): 79 s on 4 vCPUs (Intel Xeon).", "Together these used 26 vCPU-minutes."]}}